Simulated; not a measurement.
{"formula": "Sc2GaGe", "space_group": "Amm2", "property": "electric field gradients and quadrupole couplings", "method": {"name": "r²SCAN", "program": "dft", "known_error": "In our tests on 74 crystals, 83 quadrupole couplings of various elements lay typically 10% from the measured ones, and within 25% four times in five, though small ones can be far off."}, "notes": ["The gradients are for atoms at rest. Vzz is the tensor's principal value of largest size. A coupling is the size of eQVzz/h, for the isotope's tabulated quadrupole moment Q (Stone, IAEA, INDC(NDS)-0833, 2021). A site's number counts its element's sites in the structure's order."], "caution": "Some of these results are doubtful; see the notes after them.", "values": {"sites": {"Sc1": {"Vzz_1e21_V_per_m2": -0.92, "asymmetry": 0.55, "isotope": "45Sc", "quadrupole_coupling_size_MHz": 4.9, "highest_NQR_line_MHz": 1.02}, "Sc2": {"Vzz_1e21_V_per_m2": -0.96, "asymmetry": 0.37, "isotope": "45Sc", "quadrupole_coupling_size_MHz": 5.1, "highest_NQR_line_MHz": 1.08}, "Ga": {"Vzz_1e21_V_per_m2": -4.82, "asymmetry": 0.78, "Vzz_axis": "along b", "isotope": "69Ga", "quadrupole_coupling_size_MHz": 19.9, "highest_NQR_line_MHz": 10.9}, "Ge": {"Vzz_1e21_V_per_m2": -5.01, "asymmetry": 0.04, "isotope": "73Ge", "quadrupole_coupling_size_MHz": 23.7, "highest_NQR_line_MHz": 3.96}}}, "structure": {"cell": {"a": 3.801, "b": 4.049, "c": 10.104}, "sites": [["Sc", "2a", 0, 0, 0], ["Sc", "2b", 0.5, 0, 0.2755], ["Ga", "2a", 0, 0, 0.7224], ["Ge", "2b", 0.5, 0, 0.5542]], "relaxed_in": "r²SCAN", "starting_structure": "a calculated one, made by putting other elements into a structure from the Materials Project or the Crystallography Open Database and relaxing it with the learned potential PET-OMat"}, "ground_state": {"method": "r²SCAN", "program": "dft", "energy_above_hull_meV_per_atom": 1, "magnetic_order": "none"}, "notes_on_the_results": {"notes": ["By Löwdin's projections, Ga's p orbital along the axis of Vzz holds 1.01 electrons, and the two across it 0.82 each on average. These counts move charge from anions to cations, so they compare only between sites with like neighbours, and to about 0.03 electron. In our tests an imbalance of under 0.2 electron followed the gradient poorly.", "At Sc1, Sc2 and Ge, a coarser mesh of k-points may change the gradient by up to a quarter, or by 0.04 × 10²¹ V/m² where it is small."]}, "run_times": {"this_property": ["r²SCAN single point with electric field gradients, 2 runs (4 atoms): 18 s (4,800 k-points) and 40 s (12,800 k-points) on 16 vCPUs (AMD EPYC).", "r²SCAN single point (4 atoms, 2,646 k-points): 50 s on 4 vCPUs (AMD EPYC).", "Together these used 19 vCPU-minutes."]}}